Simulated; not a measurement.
{"material": "amorphous Ti₅₆Ta₁₈Si₁₄Zr₁₂", "nominal_atomic_percent": {"Si": 14.0, "Ta": 18.0, "Ti": 56.0, "Zr": 12.0}, "how_its_cells_were_made": "The learned potential PET-MAD-S 1.6 cooled 6 melts of about 100 atoms (starting temperature 2300 to 2700 K) at 26 to 30 K/ps, with its pressure corrected to DFT's, to 45% of their starting temperature, and then to 300 K in a few ps. VASP, in r²SCAN at one k-point, without spin, then relaxed each glass's atoms and volume at 0 K. So fast a quench leaves more disorder than a real glass has, and the composition may really crystallise or unmix.", "cell": "Number 2 of 6. One cell's values scatter about the glass's.", "atoms_in_the_cell": {"Si": 14, "Ta": 18, "Ti": 56, "Zr": 12}, "structure": {"method": "A learned potential's quench, relaxed in r²SCAN by VASP.", "cubic_cell_side_angstrom": 12.07, "positions_angstrom": {"Si": [[3.12, 3.05, 5.84], [8.03, 10.64, 5.13], [3.68, 0.35, 3.73], [6.78, 2.54, 1.62], [7.33, 2.32, 5.68], [4.03, 2.91, 9.4], [4.34, 7.7, 4.13], [4.87, 11.71, 7.52], [11.94, 9.1, 3.81], [10.6, 9.0, 5.86], [5.16, 4.46, 5.92], [2.1, 6.9, 0.39], [0.45, 6.23, 7.6], [10.46, 4.56, 7.85]], "Ta": [[8.25, 2.91, 8.11], [0.83, 4.19, 9.19], [0.9, 11.74, 11.79], [2.81, 0.43, 6.14], [5.52, 9.96, 9.41], [10.9, 10.44, 10.27], [4.52, 6.76, 1.67], [9.76, 7.0, 7.27], [5.13, 2.28, 11.7], [2.11, 9.83, 10.14], [7.26, 7.6, 1.78], [0.36, 2.08, 1.18], [4.42, 7.41, 8.84], [11.15, 2.1, 7.83], [1.83, 2.45, 3.67], [5.17, 2.16, 7.19], [7.16, 7.69, 8.15], [8.01, 10.6, 10.26]], "Ti": [[10.26, 3.56, 10.3], [6.39, 9.71, 0.36], [10.83, 11.23, 7.38], [1.97, 4.63, 1.72], [5.18, 2.5, 4.13], [3.17, 4.95, 7.77], [1.9, 2.2, 8.03], [0.88, 11.65, 8.44], [4.37, 3.81, 1.89], [7.4, 0.44, 0.13], [9.51, 8.54, 3.16], [9.21, 5.86, 3.48], [9.17, 8.16, 9.88], [5.7, 0.25, 2.12], [7.55, 3.3, 10.92], [1.88, 7.01, 9.68], [5.83, 12.04, 5.04], [4.21, 10.07, 2.28], [6.27, 9.28, 3.75], [6.64, 7.13, 11.01], [10.15, 0.1, 0.52], [9.42, 0.83, 5.86], [6.18, 5.77, 3.76], [11.43, 10.01, 1.5], [10.76, 1.4, 3.14], [0.71, 3.98, 6.21], [0.04, 8.3, 11.46], [6.2, 1.03, 9.61], [2.29, 2.66, 11.29], [8.02, 3.66, 3.52], [3.11, 9.84, 7.75], [1.02, 10.14, 5.89], [12.04, 8.74, 8.22], [6.6, 5.03, 0.85], [2.16, 9.66, 0.74], [7.98, 7.9, 5.37], [11.59, 7.0, 1.91], [3.26, 0.34, 9.52], [8.51, 5.52, 9.49], [7.99, 0.99, 3.4], [0.04, 1.06, 5.52], [4.56, 11.38, 11.64], [0.06, 1.63, 10.34], [10.45, 11.08, 4.22], [5.98, 9.57, 6.55], [4.14, 8.31, 11.42], [7.75, 5.05, 6.2], [9.31, 8.99, 0.32], [11.12, 6.36, 9.82], [11.6, 4.24, 2.97], [5.37, 6.89, 6.28], [3.64, 10.08, 4.99], [10.15, 3.53, 5.34], [7.38, 0.18, 7.44], [8.25, 10.66, 2.29], [8.75, 9.79, 7.6]], "Zr": [[1.2, 11.51, 3.16], [9.35, 5.95, 0.3], [11.69, 6.58, 4.93], [9.56, 2.95, 1.09], [3.05, 0.99, 1.28], [3.91, 5.17, 11.13], [0.3, 4.85, 11.86], [2.01, 8.01, 2.99], [3.06, 5.28, 4.26], [2.45, 7.57, 6.3], [9.34, 0.83, 9.7], [5.95, 4.73, 8.73]]}}, "density": {"method": "The volume that VASP's r²SCAN gave after the learned potential's quench.", "known_error": "Against 31 measured amorphous metals it was 3% high on average, and its root-mean-square error in a change was 9%.", "g_per_cm3": 7.01}, "resistivity": {"method": "Calculated by the Kubo–Greenwood formula, in r²SCAN without spin, by our plane-wave PAW DFT code, at 500 eV on a shifted 3×3×3 mesh. The formula's delta function is broadened to a half-width of 0.1 eV at 1/e of its height. The conductivity is averaged over the axes. The structure is VASP's relaxed one, with no thermal motion, so the temperature enters only by the Fermi function. Spin–orbit coupling, localisation beyond the cell, and a real sample's impurities, voids and surfaces are left out.", "known_error": "It narrowly missed our bar on 93 measured amorphous metals with under 40% of Mn, Fe and Co. It was about 10% low on average, and the root-mean-square error of the logarithm was 26% (32% among films), against 53% for one constant. By a split made afterwards, the 71 that are based on transition metals give 21% against 28%, with 83% of clearly different pairs in the right order, where our bar is 85%. All ten that measure over 300 µΩ cm came out at 0.4 to 0.7 of that. Only one of the 93 held nitrogen, and none was a boride or phosphide of an early transition metal.", "at_300_k_microohm_cm": 169.0, "at_other_broadenings_microohm_cm": {"0.05 eV": 167.0, "0.2 eV": 170.0, "0.4 eV": 167.0}, "notes_on_the_results": {"cautions": ["Among the checked alloys that were calculated at 100 to 200 µΩ cm, one constant did as well as this method (22%), so a small difference from another such alloy may not be real."]}}, "density_of_states": {"method": "Our sums over the same levels, in r²SCAN without spin, by our plane-wave PAW DFT code, each broadened by exp(−x²/s²) with s = 0.15 eV, and counting both spins.", "known_error": "It wasn't checked against measurements. A measured Sommerfeld coefficient is larger than the bare one, by the electrons' coupling to vibrations and spins.", "at_the_fermi_level_per_ev_and_atom": 1.1}, "run_times": ["r²SCAN ground state and Kubo–Greenwood sums in our DFT code (100 atoms): 349 s on 16 vCPUs (AMD EPYC)."]}